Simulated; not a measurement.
{"formula": "PdCu2Au3In3", "space_group": "P-62m", "property": "Mössbauer parameters", "of": {"nucleus": "197Au"}, "method": {"name": "r²SCAN", "program": "dft", "known_error": "Those of linear gold(I) were 11 to 38% too small, and those of square-planar gold(III) up to 1.9 mm/s off, most of all where the measured one is near zero."}, "notes": ["Spin–orbit coupling is left out, which can move the gradients at and beside Au and In. In our tests it moved some heavy elements' by next to nothing, and Bi's in Bi₂Se₃ by over half."], "structure": {"cell": {"a": 7.622, "c": 3.09}, "sites": [["Pd", "1a", 0, 0, 0], ["Cu", "2d", "1/3", "2/3", 0.5], ["Au", "3f", 0.3909, 0, 0], ["In", "3g", 0.7076, 0, 0.5]], "relaxed_in": "r²SCAN", "starting_structure": "a calculated one from the Alexandria database"}, "values": {"sites": {"Au": {"isomer_shift_mm_per_s": null, "quadrupole_splitting_mm_per_s": -0.17}}}, "ground_state": {"method": "r²SCAN", "program": "dft", "energy_above_hull_meV_per_atom": 106, "magnetic_order": "none"}, "notes_on_the_results": {"notes": ["The parameters are for atoms at rest. Velocities are for the γ ray of 77.3 keV. The splitting has the sign of eQVzz, for the ground level's tabulated quadrupole moment Q of +547 mb (Stone, IAEA, INDC(NDS)-0833, 2021).", "At Au the isomer shift comes out as +1.33 mm/s.", "At Au, a coarser mesh of k-points changes the quadrupole splitting by 0.06 mm/s.", "So its gradient, in 10²¹ V/m², isn't given as a value: Vzz = −1.47 along c (towards a neighbouring Au) and η = 0.86.", "By Löwdin's projections in the DFT code, Au's d orbitals hold 9.70 electrons, and dxy + dx²−y² − (dxz + dyz)/2 − dz² is 0.00, with z along the axis of Vzz. These counts move charge from anions to cations, so they compare only between sites with like neighbours, and to about 0.03 electron. A positive imbalance makes Vzz more positive, but uneven p orbitals, which aren't counted, often outweigh it.", "The isomer shift is against a source in Pt, from the density at the nucleus by a straight line that is fitted to the measured shifts of 12 sites. It misses those by nearly a fifth of their range, so the shift isn't given as a value."]}, "run_times": {"this_property": ["r²SCAN single point with electric field gradients (9 atoms, 3,146 k-points): 4.7 min on 4 vCPUs (Intel Xeon).", "r²SCAN single point with electric field gradients on a coarser k-mesh as a check (9 atoms, 1,701 k-points): 83 s on 4 vCPUs (Intel Xeon).", "r²SCAN single point (9 atoms, 784 k-points): 50 s on 4 vCPUs (AMD EPYC).", "Together these used 28 vCPU-minutes."]}}